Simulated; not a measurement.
{"formula": "Ag2O(SeO4)", "space_group": "Pnnm", "property": "refractive index and optical absorption", "method": {"name": "r²SCAN by independent particles, moved to HSE06's gap, without excitons, local fields, phonons or spin–orbit coupling", "program": "dft", "known_error": "We have no test on magnets, and in our tests on 54 other crystals with direct gaps over 1.2 eV, it missed the refractive index measured below the gap by 3% on average."}, "notes": ["The onsets share the error of HSE06's gap. We have no test on such magnets, and in our tests on 44 magnetic insulators of 3d metals HSE06 missed the measured gap by 0.7 eV on average.", "Coordinates of k are in the reciprocal axes of the conventional cell.", "The remaining notes are on the crystal's structure and ground state.", "r²SCAN can choose the wrong magnetic order, or give one to a crystal that really has none."], "caution": "Some of these results are doubtful; see the notes after them.", "structure": {"cell": {"a": 8.929, "b": 9.168, "c": 6.635}, "sites": [["Ag", "4e", 0, 0, 0.2466], ["Ag", "4g", 0.3398, 0.122, 0], ["Se", "4g", 0.2782, 0.7435, 0], ["O", "4g", 0.1179, 0.0632, 0], ["O", "4g", 0.3666, 0.5783, 0], ["O", "4g", 0.4105, 0.8704, 0], ["O", "8h", 0.1772, 0.7533, 0.2047]], "relaxed_in": "r²SCAN", "starting_structure": "a calculated one from the Alexandria database"}, "values": {"refractive_index_at_long_wavelengths": 2.61, "electronic_permittivity": 6.79, "refractive_index_at_589_nm": 1.78, "refractive_index_at_589_nm_by_polarisation": {"along a": 0.09, "along b": 1.4, "along c": 3.79}, "birefringence_at_long_wavelengths": 1.036, "birefringence_at_589_nm": 3.698, "abbe_number": null, "onset_of_direct_absorption_at_1_per_μm_eV": 1.31, "onset_above_band_gap_eV": 0.02, "onset_of_direct_absorption_at_10_per_μm_eV": 1.4, "direct_absorption_at_589_nm_per_μm": 6.3, "efficiency_of_an_ideal_solar_cell_0.5_μm_thick_by_direct_absorption_percent": 32.4}, "ground_state": {"method": "r²SCAN", "program": "dft", "energy_above_hull_meV_per_atom": 95, "magnetic_order": "antiferromagnetic"}, "notes_on_the_results": {"notes": ["Every transition is moved up by 0.91 eV, which makes the least direct gap 1.31 eV, as in HSE06. That is also its band gap, to within 0.02 eV.", "The transition across r²SCAN's least direct gap, at a point near k = (0, 0, 0.43), is weak: its Kane energy 2|p|²/m is 0.04 eV, as a mean over polarisations (0.11 along a, 0.00 along b and 0.00 along c). No transition at that point up to 3.0 eV higher has a mean Kane energy of 1 eV. But absorption is strong just above that gap, so the transition across the least direct gap doesn't describe the edge.", "The polarisations' onsets lie close together: their spread, from where one reaches 1 per μm to where all do, is 0.04 eV.", "Up to 8 eV, the mean ε₂, smoothed by 0.1 eV, has peaks of 11 at 1.7 eV, 6.3 at 2.5 eV, 2.1 at 4.4 eV and 2.0 at 6.0 eV.", "Light of 589 nm lies above the direct gap, so the index there is the real part of a complex one, which we haven't tested and which can change fast with the wavelength. The mean index rises by 0.1750 from 656 to 486 nm, for an Abbe number of 4.9, which doesn't count, since the crystal absorbs at or near those wavelengths.", "Sunlight (AM1.5G) offers 36.1 mA/cm² above the band gap of 1.29 eV, of which a film 500 nm thick on a mirror, with no reflection at its front, absorbs 35.5. With only the radiative loss of a perfect absorber with that gap, a film's efficiency would be 32.4%. That is as uncertain as the absorption near the edge.", "The shift exceeds the gap that it corrects, so the strength of the absorption near the edge is uncertain. Where that absorption is strong, the index is uncertain too, even at long wavelengths. In a magnet one shift for all transitions is crude, and those within an ion's own shell, which colour many such crystals, are missing. Local fields, which are strong in a molecule or a molecular ion, would lower the index most along its bonds, and can halve the birefringence.", "The remaining notes are on the crystal's structure and ground state.", "In r²SCAN, a gap as narrow as this crystal's is often half the real one, or less."]}, "run_times": {"this_property": ["HSE06 single point with band energies (32 atoms, 16 k-points, bands at 5 k-points, spin-polarised): 1.8 min on 32 vCPUs (Intel Xeon).", "r²SCAN single point with independent-particle optics (32 atoms, 72 k-points, 36-point k-mesh for the optics, 277 bands, k·p interpolation between the k-points, spin-polarised): 3.1 min on 16 vCPUs (Intel Xeon).", "r²SCAN single point with independent-particle optics (32 atoms, 72 k-points, 1 k-point for the optics, 38 empty bands, spin-polarised): 2.3 min on 16 vCPUs (Intel Xeon).", "Together these used 2.4 vCPU-hours."]}}